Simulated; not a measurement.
{"formula": "BiPaO4", "space_group": "I4_1/amd", "property": "relaxed structure and formation energy", "method": {"name": "r²SCAN", "program": "dft", "known_error": "On compounds of Pa to Cm in our tests, with or without rVV10, it missed over 50 measured formation enthalpies by 0.07 to 0.08 eV per atom and 147 volumes by 2.2% on average. Its competing phases and elements may have used any of our builds. Put on one zero, their energies agreed within 0.13 meV per atom in nine of ten, but about one magnetic run in fifty ended in another state."}, "notes": ["A learned potential took the relaxation's first steps, and DFT finished it. No distortion of lower symmetry was looked for, except any that an order of spins or orbitals brings, so the crystal may be unstable against one.", "The values with spin–orbit coupling rest on a further run, with no atom moved. All the others leave it out. With Pa to Cm we haven't tested the coupling's effect on the formation energy against measurement, and it can differ much between functionals and between programs.", "The hull is built from a list of measured and predicted phases of these elements, in the same method. Most of those were relaxed by a learned potential and then loosely by DFT, which in a few left the potential's cell as it was.", "In our tests the cohesive energies of Th to Cm missed by up to 1 eV per atom.", "Without spin–orbit coupling, which lowers free atoms of Tl, Pb, Bi and Po, the cohesive energy is too high.", "The formation energy is relative to rhombohedral Bi, tetragonal Pa and O₂ molecules.", "Few compounds of Pa have been made, so a missing competing phase is likelier than usual.", "Protactinium has no stable isotope, so this crystal is radioactive.", "Where empty 5f levels set the gap, that in r²SCAN can be far narrower than a hybrid functional's, and we haven't tested it against measurement.", "With spin–orbit coupling a gap in r²SCAN is usually too narrow, so it needn't be nearer the real one than the gap without."], "values": {"formation_energy_eV_per_atom": -2.828, "energy_above_hull_meV_per_atom": 17, "cohesive_energy_eV_per_atom": 6.17, "band_gap_eV": 2.44, "gap_is_direct": false, "least_direct_gap_eV": 2.67, "density_g_per_cm3": 10.21, "volume_Å3_per_atom": 13.66, "magnetic_order": "none", "formation_energy_with_spin_orbit_eV_per_atom": -2.75, "band_gap_with_spin_orbit_eV": 2.3, "least_direct_gap_with_spin_orbit_eV": 2.41, "dimensions_of_bonding": 3, "is_polar": false, "nearest_neighbours_Å": {"Pa–O": 2.31, "Bi–O": 2.43}, "neighbours": {"Bi": "8 O at 2.43 Å [BiO₈ cube]", "Pa": "8 O at 2.31 Å [PaO₈ cube]", "O": "2 Pa at 2.31 Å and 2 Bi at 2.43 Å"}, "shortest_distances_of_other_pairs_Å": {"Bi–Bi": 3.86, "Bi–Pa": 3.86, "Pa–Pa": 3.86}, "lowest_mixture_of_other_formulas": [{"formula": "Bi3PaO7", "space_group": "P-1", "share_of_atoms": 0.611, "formation_energy_eV_per_atom": -2.117, "structure_is_by_analogy": true}, {"formula": "Pa2O5", "space_group": "R-3m", "share_of_atoms": 0.389, "formation_energy_eV_per_atom": -3.848, "structure_is_from": "our own calculations"}], "energy_above_that_mixture_meV_per_atom": -38}, "structure": {"origin_choice": 2, "cell": {"a": 5.496, "c": 10.854}, "sites": [["Bi", "4a", 0, 0.75, 0.125], ["Pa", "4b", 0, 0.25, 0.375], ["O", "16f", 0.2696, 0, 0]], "relaxed_in": "r²SCAN", "before_relaxation": {"source": "a guess, made by putting other elements into another crystal's structure, and relaxing or resizing it with learned potentials", "space_group": "I4_1/amd", "origin_choice": 2, "cell": {"a": 5.493, "c": 10.848}, "sites": [["Bi", "4a", 0, 0.75, 0.125], ["Pa", "4b", 0, 0.25, 0.375], ["O", "16f", 0.2691, 0, 0]]}}, "notes_on_the_results": {"notes": ["Through its 8 O, Bi shares edges with 4 Bi and 8 Pa. Through its 8 O, Pa shares edges with 8 Bi and 4 Pa.", "The crystal lies 17 meV per atom above another structure of this formula, one from our own calculations in space group R-3m. That structure has a formation energy of −2.845 eV per atom and 13.8 Å³ per atom, and is listed with 6 atoms in its primitive cell. On its own mesh of k-points, that structure's gap is 3.1 eV in r²SCAN.", "The relaxed crystal is itself among the listed phases, one built by analogy with a form of SmBiO₄.", "No moments survive from a start with parallel spins.", "The band gap is indirect, from the zone-boundary point k = (0.5, 0.5, 0.5) to the zone-boundary point k = (0.5, 0, 0.5). The least direct gap lies at a point near k = (0.5, 0.43, 0.46). Here k is in the reciprocal axes of the conventional cell."]}, "run_times": {"relaxation_and_ground_state": ["The learned potential PET-MAD, first guess at the structure, which DFT may not use (12 atoms): 14 s on 4 vCPUs (Intel Xeon).", "r²SCAN single point, 3 runs (12 atoms): from 6 s (36 k-points) to 12 s (75 k-points, spin-polarised) on 4 vCPUs, summing to 25 s.", "r²SCAN relaxation (12 atoms, 75 k-points, 5 steps): 16 s on 4 vCPUs (Intel Xeon).", "r²SCAN single point with band energies, 6 runs (12 atoms, 75 k-points): from 8 s (bands at 63 k-points) to 12 s (bands at 17 k-points) on 4 vCPUs, summing to 58 s.", "r²SCAN+SOC single point with band energies (12 atoms, 36 k-points, bands at 11 k-points): 12 s on 4 vCPUs (AMD EPYC).", "r²SCAN+SOC single point with band energies (12 atoms, 36 k-points, with a search for the band edges over many further k-points): 6 s on 16 vCPUs (AMD EPYC).", "Together these used 9.9 vCPU-minutes."]}}